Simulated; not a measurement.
{"formula": "LiBaTiF6", "space_group": "C2/c", "property": "magnetic ground state among collinear orders", "method": {"name": "r²SCAN+U (U = 1.4 eV on Ti)", "program": "dft", "known_error": "On oxides and halides with a U in our tests, it told rightly whether a magnet has a net moment or is an antiferromagnet in 158 of 184, missed measured ordered moments by 0.3 μB on average, and gave an order to 10 of 11 that really have none. Its competing phases and elements may have used any of our builds. Put on one zero, their energies agreed within 0.13 meV per atom in nine of ten, but about one magnetic run in fifty ended in another state."}, "notes": ["The moments are spins alone, and a site's is that within a sphere whose radius is about 0.4 of its atom's shortest bond.", "This is the lowest state found from 11 collinear starts.", "In our tests on five chlorides and bromides, the gap in r²SCAN with a U was up to 1.5 eV too narrow. We have tested no fluoride, whose gap may be several eV too narrow.", "A U can give moments to a compound with one d electron that really has none, as it does the metal SrVO₃, and VO₂, whose ions really pair.", "With a U, an order of the d orbitals can distort a crystal far more than it really does."], "caution": "Some of these results are doubtful; see the notes after them.", "values": {"magnetic_order": "ferromagnetic", "kind_of_order_is_decided_in_this_method": false, "net_moment_μB_per_formula_unit": 1.0, "magnetisation_T": 0.086, "site_moments_μB": {"Ti": 0.72}}, "structure": {"cell": {"a": 5.296, "b": 9.241, "c": 11.124, "beta": 90.08}, "sites": [["Li", "4e", 0, 0.3291, 0.25], ["Ba", "4a", 0, 0, 0], ["Ti", "4e", 0, 0.6645, 0.25], ["F", "8f", 0.1188, 0.4978, 0.8496], ["F", "8f", 0.1771, 0.1905, 0.8489], ["F", "8f", 0.1907, 0.1879, 0.3515]], "relaxed_in": "r²SCAN+U (U = 1.4 eV on Ti)", "starting_structure": "a calculated one from the Alexandria database"}, "ground_state": {"method": "r²SCAN+U", "program": "dft", "energy_above_hull_meV_per_atom": 21}, "notes_on_the_results": {"notes": ["The lowest orders that were compared lie within 1 meV per magnetic atom of each other, so in this method the crystal would order only below about 10 K, if at all, unless other pairs of spins couple more strongly.", "The crystal's relaxation began in space group P-31c with 18 atoms in the primitive cell, and didn't keep that symmetry.", "The magnetic order is undecided, since the lowest states are too close to rank with confidence. One of them has opposed spins and no net moment, and the values are for another.", "The electrons with a U may settle in several states, and this is the lowest that a search found in this cell. The orbitals with a U have less symmetry than the starting structure, and the atoms were free to follow."]}}